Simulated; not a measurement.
{"formula": "GaTaVO6", "space_group": "P4_2nm", "property": "magnetic ordering temperature, exchange couplings and magnons", "method": {"name": "r²SCAN+U (U = 1 eV on V) fit to collinear orders' energies, with a classical Monte Carlo", "program": "The DFT code and UppASD 6.0.2", "known_error": "On oxides and fluorides with a U it was mostly too low, and came within a quarter of the measured ordering temperature for 7 of 9 in our first test but only 1 of 11 in a second, where it gave 0.1 to 2 times the measured one, and it was far too high for a ferromagnetic iodide."}, "notes": ["These values belong to the calculated collinear order, which may well not be the real one, and another order would have others.", "The couplings are from the energies of collinear orders, with the relaxed crystal held. 14 runs were made, in cells of up to 36 atoms. The k-meshes have 24 to 75 points.", "The model leaves out anisotropy, which can hold a collinear order against a small gain.", "The Curie–Weiss temperature is much rougher than an ordering temperature, and can have the wrong sign where couplings compete.", "A coupling's neighbours are the number of such pairs that an atom of its first site has, on average.", "With the same couplings, quantum spins S would have mean-field and Curie–Weiss temperatures (S + 1)/S times as large as these classical ones.", "With a U the couplings and magnons may still be too strong. Classical spins order too low, which can hide that in the temperature.", "The values leave out spin–orbit coupling.", "The remaining notes are on the crystal's structure and ground state.", "r²SCAN+U can choose the wrong magnetic order, or give one to a crystal that really has none.", "A U can give moments to a compound with one d electron that really has none, as it does the metal SrVO₃, and VO₂, whose ions really pair."], "caution": "Some of these results are doubtful; see the notes after them.", "structure": {"cell": {"a": 4.572, "c": 9.018}, "sites": [["Ga", "2a", 0, 0, 0], ["Ta", "2a", 0, 0, 0.3376], ["V", "2a", 0, 0, 0.6691], ["O", "4c", 0.1942, 0.1942, 0.8315], ["O", "4c", 0.1977, 0.1977, 0.5008], ["O", "4c", 0.2057, 0.2057, 0.1681]], "relaxed_in": "r²SCAN+U (U = 1 eV on V)", "starting_structure": "a calculated one from the Alexandria database"}, "values": {"neel_temperature_K": null, "mean_field_temperature_K": null, "curie_weiss_temperature_K": -10, "model_keeps_the_order": false, "magnon_bandwidth_meV": null, "mean_spins_with_what_they_induce_μB": {"V": 1.0}, "chief_couplings": [{"pair": "V–V", "distance_Å": 4.57, "neighbours": 4, "spins": "parallel", "J_meV": 0.1}, {"pair": "V–V", "distance_Å": 5.55, "neighbours": 4, "spins": "opposed", "J_meV": -0.79}, {"pair": "V–V", "distance_Å": 5.55, "neighbours": 4, "spins": "opposed", "J_meV": 0.1}, {"pair": "V–V", "distance_Å": 6.47, "neighbours": 2, "spins": "parallel", "J_meV": -0.1}, {"pair": "V–V", "distance_Å": 9.02, "neighbours": 2, "spins": "parallel", "J_meV": -0.03}]}, "ground_state": {"method": "r²SCAN+U", "program": "dft", "energy_above_hull_meV_per_atom": 23, "magnetic_order": "antiferromagnetic"}, "notes_on_the_results": {"notes": ["They are fitted to E = −Σ J e·e over pairs of unit vectors, so a positive J favours parallel spins. There are 5 couplings, out to 9.0 Å, which take in those of longer bonds. The fit has no separate term for 3 bonds within that reach. The fit misses the energies by 0.00 meV per spin, where those energies span 3.6 meV per spin. One of the orders lies 0.07 meV per spin below the calculated order.", "All of one atom's couplings add up to: V +2.90 meV. In such a sum each counts as positive where it favours this order. In the model, parallel spins lie 2.7 meV per spin above this order, with the structure held.", "Cooled in UppASD, the model ends in another collinear order, 0.08 meV per spin below this order. That gain is 5.0% of the cooled state's energy. In that state the V–V pairs at 4.57 Å that are parallel in this order have a mean cosine of −1.00, and the V–V pairs at 5.55 Å that are opposed in this order have a mean cosine of 0.00.", "In a classical Monte Carlo (UppASD) the cooled state orders at 7.5 K, against 12 K in mean field. Since that state isn't the collinear order that was calculated, neither of its temperatures is given as a value."]}, "run_times": {"this_property": ["r²SCAN+U single point, 9 runs (spin-polarised): from 19 s (18 atoms, 75 k-points) to 56 s (36 atoms, 36 k-points) on 4 vCPUs (AMD EPYC), summing to 6.4 min.", "r²SCAN+U single point, 5 runs (36 atoms, spin-polarised): from 23 s (24 k-points) to 38 s (32 k-points) on 16 vCPUs (AMD EPYC), summing to 2.4 min.", "UppASD, classical Heisenberg Monte Carlo temperature scan with the model's ground state (2 spins and 16 couplings per cell, supercells of some thousands of spins): 52 s on 16 vCPUs (AMD EPYC).", "Together these used 77 vCPU-minutes."]}}